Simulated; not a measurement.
{"material": "Os(0001) on OsO₂(101) (rutile structure)", "family": "metal films on metallic oxides", "design": {"metal": "Os(0001)", "substrate": "OsO2(101)"}, "interface": "Os(0001) on OsO₂(101) (rutile structure)", "metal_structure": "hcp", "model": "A clean film on a clean face, at 0 K. It is strained to a common cell with at least six of its atoms to a layer, and never to a smaller one or a multiple of that, even where the two lattices match, so it usually meets the face at many different sites. The work of adhesion is the work to part them, or twice the metal's surface energy if that is less. The contact angle follows from it by the Young–Dupré equation.", "method": "r²SCAN+rVV10 with PAW at 450 eV, in the DFT code. The learned potential PET-MAD searched for the face's reconstruction and the film's placing, and DFT relaxed the lowest that it found, with the ceramic's lower half held and the film's outer layers rigid. There is no dipole correction. Each material's crystal and surface energy, and an insulator's band edges, were calculated once beforehand, and aren't among this design's timed runs.", "check_against_measurements": {"summary": "No measurement of wetting was found for these crystals, so the values are unchecked. On insulating oxides and halides, the same method's changes were 0.73 J/m² off, against 0.84 for predicting none.", "properties": {}}, "known_limit": "There is no Hubbard U, and no spin unless the metal is a magnet, so the oxide's metal ions at the cut face may be poorly described.", "work_of_adhesion_J_per_m2": 3.02, "work_to_part_J_per_m2": 3.02, "work_to_part_before_sides_relax_J_per_m2": 4.06, "work_to_part_by_PET_MAD_J_per_m2": 2.44, "given_back_as_sides_relax_J_per_m2": {"film": 0.21, "ceramic": 0.82}, "contact_angle_degrees": 100, "metal_surface_energy_J_per_m2": 3.64, "ceramic_surface_energy_mean_of_both_faces_J_per_m2": 1.96, "first_layer_above_highest_ceramic_atom_angstrom": 1.71, "first_layer_to_nearest_ceramic_atom": {"Os–O": {"least_angstrom": 1.98, "mean_angstrom": 2.32, "film_atoms": 15, "film_atoms_near_the_least": 10, "near_means_within_angstrom": 0.35}, "Os–Os": {"least_angstrom": 2.52, "mean_angstrom": 2.81, "film_atoms": 15, "film_atoms_near_the_least": 11, "near_means_within_angstrom": 0.35}}, "in_the_top_angstrom_of_a_cell_of_the_bare_face": "2 O and 2 Os", "area_angstrom2": 97.6, "film_principal_strains": [0.0343, -0.0258], "angle_as_laid_between_film_shortest_in_plane_bond_and_face_shortest_repeat_degrees": 7.8, "k_mesh": [4, 2, 1], "crystals": ["OsO₂ is indexed in P42/mnm, with a = 4.453 Å, c = 3.190 Å, as DFT relaxed it. It started from the Crystallography Open Database's entry 9007542, which PET-MAD relaxed first."], "structure_relaxed_by_PET_MAD": {"cell_angstrom": [[-5.478, 4.453, 0.0], [-10.956, -8.906, 0.0], [0.0, 0.0, 28.389]], "elements": ["O", "O", "O", "O", "O", "O", "O", "O", "Os", "Os", "Os", "Os", "Os", "Os", "Os", "Os", "O", "O", "O", "O", "O", "O", "O", "O", "O", "O", "O", "O", "O", "O", "O", "O", "Os", "Os", "Os", "Os", "Os", "Os", "Os", "Os", "O", "O", "O", "O", "O", "O", "O", "O", "O", "O", "O", "O", "O", "O", "O", "O", "Os", "Os", "Os", "Os", "Os", "Os", "Os", "Os", "O", "O", "O", "O", "O", "O", "O", "O", "O", "O", "O", "O", "O", "O", "O", "O", "Os", "Os", "Os", "Os", "Os", "Os", "Os", "Os", "O", "O", "O", "O", "O", "O", "O", "O", "Os", "Os", "Os", "Os", "Os", "Os", "Os", "Os", "Os", "Os", "Os", "Os", "Os", "Os", "Os", "Os", "Os", "Os", "Os", "Os", "Os", "Os", "Os", "Os", "Os", "Os", "Os", "Os", "Os", "Os", "Os", "Os", "Os", "Os", "Os", "Os", "Os", "Os", "Os", "Os", "Os", "Os", "Os", "Os", "Os", "Os", "Os", "Os", "Os", "Os", "Os", "Os", "Os", "Os", "Os", "Os", "Os", "Os", "Os", "Os"], "positions_angstrom": [[-10.336, -1.325, 5.5], [-10.336, -5.778, 5.5], [-4.858, 3.128, 5.5], [-4.858, -1.325, 5.5], [-7.597, -0.902, 5.5], [-7.597, -5.355, 5.5], [-13.075, -5.355, 5.5], [-2.119, -0.902, 5.5], [-9.112, -4.556, 6.219], [-14.59, -4.556, 6.219], [-3.634, -0.103, 6.219], [-9.112, -0.103, 6.219], [-6.373, -2.124, 6.219], [-11.851, -2.124, 6.219], [-11.851, -6.577, 6.219], [-6.373, 2.33, 6.219], [-8.036, -3.11, 7.008], [-13.515, -3.11, 7.008], [-2.558, 1.344, 7.008], [-8.036, 1.344, 7.008], [-10.776, -3.57, 7.008], [-10.776, -8.023, 7.008], [-5.298, 0.883, 7.008], [-5.298, -3.57, 7.008], [-6.698, -1.38, 8.004], [-12.176, -1.38, 8.004], [-12.176, -5.833, 8.004], [-6.698, 3.073, 8.004], [-9.437, -0.847, 8.004], [-9.437, -5.3, 8.004], [-14.915, -5.3, 8.004], [-3.959, -0.847, 8.004], [-5.571, -4.443, 8.779], [-11.049, -4.443, 8.779], [-0.093, 0.011, 8.779], [-5.571, 0.011, 8.779], [-8.31, -2.237, 8.779], [-8.31, -6.69, 8.779], [-2.832, 2.216, 8.779], [-2.832, -2.237, 8.779], [-9.936, -3.08, 9.588], [-9.936, -7.534, 9.588], [-4.458, 1.373, 9.588], [-4.458, -3.08, 9.588], [-7.197, -3.599, 9.588], [-12.675, -3.599, 9.588], [-1.719, 0.854, 9.588], [-7.197, 0.854, 9.588], [-8.517, -1.368, 10.587], [-8.517, -5.825, 10.572], [-13.981, -5.844, 10.592], [-3.02, -1.386, 10.582], [-5.768, -0.836, 10.59], [-11.27, -0.848, 10.578], [-11.26, -5.29, 10.578], [-5.741, 3.581, 10.581], [-7.418, -4.427, 11.368], [-12.885, -4.432, 11.384], [-1.871, -0.021, 11.379], [-7.387, 0.021, 11.399], [-10.148, -2.221, 11.389], [-10.134, -6.672, 11.363], [-4.627, 2.179, 11.396], [-4.649, -2.232, 11.385], [-6.278, -3.055, 12.068], [-11.781, -3.034, 12.17], [-11.765, -7.476, 12.128], [-6.23, 1.366, 12.208], [-9.047, -3.614, 12.146], [-14.511, -3.614, 12.158], [-3.511, 0.748, 12.169], [-8.996, 0.863, 12.107], [-10.362, -1.399, 13.199], [-10.31, -5.788, 13.128], [-4.77, 3.032, 13.165], [-4.762, -1.484, 13.263], [-7.576, -0.817, 13.199], [-7.641, -5.232, 13.166], [-13.063, -5.218, 13.199], [-1.945, -0.913, 13.17], [-9.256, -4.472, 14.075], [-14.709, -4.504, 14.032], [-3.524, -0.165, 14.043], [-9.235, -0.074, 14.021], [-6.476, -2.167, 14.035], [-12.051, -2.127, 13.998], [-11.908, -6.536, 13.988], [-6.301, 2.25, 14.142], [-8.198, -2.951, 14.54], [-13.643, -2.997, 14.726], [-2.538, 1.448, 14.494], [-7.936, 1.298, 14.645], [-10.967, -3.645, 14.705], [-10.77, -7.954, 14.559], [-5.142, 0.725, 14.569], [-5.509, -3.764, 14.549], [-9.507, 2.158, 16.512], [-7.042, 1.167, 16.477], [-9.956, 4.803, 16.441], [-11.594, 0.289, 16.477], [-9.126, -0.584, 16.466], [-12.056, 2.979, 16.429], [-13.748, -1.399, 16.22], [-11.222, -2.343, 16.421], [-14.138, 1.215, 16.454], [-16.161, -3.275, 16.541], [-13.621, -4.234, 16.421], [-16.516, -0.672, 16.2], [-18.312, -5.076, 16.375], [-15.724, -5.876, 16.36], [-18.667, -2.391, 16.387], [-11.075, 1.781, 18.557], [-8.53, 0.878, 18.593], [-11.448, 4.449, 18.586], [-13.267, -0.036, 18.526], [-10.702, -0.916, 18.567], [-13.614, 2.658, 18.591], [-15.435, -1.751, 18.498], [-12.872, -2.67, 18.518], [-15.806, 0.858, 18.57], [-17.703, -3.582, 18.541], [-15.097, -4.47, 18.558], [-18.0, -0.894, 18.531], [-8.881, 3.575, 18.563], [-17.292, -6.236, 18.555], [-20.227, -2.662, 18.54], [-9.502, 2.081, 20.733], [-6.946, 1.191, 20.733], [-9.867, 4.753, 20.733], [-11.693, 0.3, 20.733], [-9.137, -0.59, 20.733], [-12.059, 2.972, 20.733], [-13.885, -1.481, 20.733], [-11.328, -2.372, 20.733], [-14.25, 1.191, 20.733], [-16.076, -3.262, 20.733], [-13.519, -4.153, 20.733], [-16.441, -0.59, 20.733], [-18.267, -5.044, 20.733], [-15.711, -5.934, 20.733], [-18.632, -2.372, 20.733], [-11.085, 1.784, 22.889], [-8.528, 0.894, 22.889], [-11.45, 4.456, 22.889], [-13.276, 0.003, 22.889], [-10.72, -0.887, 22.889], [-13.641, 2.675, 22.889], [-15.467, -1.778, 22.889], [-12.911, -2.669, 22.889], [-15.832, 0.894, 22.889], [-17.658, -3.559, 22.889], [-15.102, -4.45, 22.889], [-18.024, -0.887, 22.889], [-8.894, 3.566, 22.889], [-17.293, -6.231, 22.889], [-20.215, -2.669, 22.889]]}, "structure_relaxed_by_DFT": {"cell_angstrom": [[-5.478, 4.453, 0.0], [-10.956, -8.906, 0.0], [0.0, 0.0, 28.389]], "elements": ["O", "O", "O", "O", "O", "O", "O", "O", "Os", "Os", "Os", "Os", "Os", "Os", "Os", "Os", "O", "O", "O", "O", "O", "O", "O", "O", "O", "O", "O", "O", "O", "O", "O", "O", "Os", "Os", "Os", "Os", "Os", "Os", "Os", "Os", "O", "O", "O", "O", "O", "O", "O", "O", "O", "O", "O", "O", "O", "O", "O", "O", "Os", "Os", "Os", "Os", "Os", "Os", "Os", "Os", "O", "O", "O", "O", "O", "O", "O", "O", "O", "O", "O", "O", "O", "O", "O", "O", "Os", "Os", "Os", "Os", "Os", "Os", "Os", "Os", "O", "O", "O", "O", "O", "O", "O", "O", "Os", "Os", "Os", "Os", "Os", "Os", "Os", "Os", "Os", "Os", "Os", "Os", "Os", "Os", "Os", "Os", "Os", "Os", "Os", "Os", "Os", "Os", "Os", "Os", "Os", "Os", "Os", "Os", "Os", "Os", "Os", "Os", "Os", "Os", "Os", "Os", "Os", "Os", "Os", "Os", "Os", "Os", "Os", "Os", "Os", "Os", "Os", "Os", "Os", "Os", "Os", "Os", "Os", "Os", "Os", "Os", "Os", "Os", "Os", "Os"], "positions_angstrom": [[-10.336, -1.325, 5.5], [-10.336, -5.778, 5.5], [-4.858, 3.128, 5.5], [-4.858, -1.325, 5.5], [-7.597, -0.902, 5.5], [-7.597, -5.355, 5.5], [-13.075, -5.355, 5.5], [-2.119, -0.902, 5.5], [-9.112, -4.556, 6.219], [-14.59, -4.556, 6.219], [-3.634, -0.103, 6.219], [-9.112, -0.103, 6.219], [-6.373, -2.124, 6.219], [-11.851, -2.124, 6.219], [-11.851, -6.577, 6.219], [-6.373, 2.33, 6.219], [-8.036, -3.11, 7.008], [-13.515, -3.11, 7.008], [-2.558, 1.344, 7.008], [-8.036, 1.344, 7.008], [-10.776, -3.57, 7.008], [-10.776, -8.023, 7.008], [-5.298, 0.883, 7.008], [-5.298, -3.57, 7.008], [-6.698, -1.38, 8.004], [-12.176, -1.38, 8.004], [-12.176, -5.833, 8.004], [-6.698, 3.073, 8.004], [-9.437, -0.847, 8.004], [-9.437, -5.3, 8.004], [-14.915, -5.3, 8.004], [-3.959, -0.847, 8.004], [-5.571, -4.443, 8.779], [-11.049, -4.443, 8.779], [-0.093, 0.011, 8.779], [-5.571, 0.011, 8.779], [-8.31, -2.237, 8.779], [-8.31, -6.69, 8.779], [-2.832, 2.216, 8.779], [-2.832, -2.237, 8.779], [-9.936, -3.08, 9.588], [-9.936, -7.534, 9.588], [-4.458, 1.373, 9.588], [-4.458, -3.08, 9.588], [-7.197, -3.599, 9.588], [-12.675, -3.599, 9.588], [-1.719, 0.854, 9.588], [-7.197, 0.854, 9.588], [-8.533, -1.369, 10.588], [-8.532, -5.828, 10.575], [-13.995, -5.841, 10.592], [-3.036, -1.385, 10.587], [-5.784, -0.845, 10.588], [-11.286, -0.841, 10.587], [-11.273, -5.286, 10.582], [-5.757, 3.583, 10.587], [-7.444, -4.433, 11.383], [-12.904, -4.435, 11.389], [-1.896, -0.029, 11.385], [-7.411, 0.014, 11.394], [-10.169, -2.219, 11.392], [-10.16, -6.666, 11.361], [-4.649, 2.188, 11.39], [-4.676, -2.232, 11.394], [-6.31, -3.067, 12.08], [-11.803, -3.043, 12.161], [-11.801, -7.484, 12.138], [-6.267, 1.364, 12.202], [-9.078, -3.607, 12.15], [-14.542, -3.617, 12.156], [-3.558, 0.757, 12.16], [-9.017, 0.879, 12.111], [-10.428, -1.394, 13.203], [-10.373, -5.794, 13.128], [-4.845, 3.027, 13.153], [-4.841, -1.486, 13.27], [-7.641, -0.824, 13.186], [-7.695, -5.234, 13.181], [-13.109, -5.227, 13.2], [-2.022, -0.904, 13.186], [-9.323, -4.492, 14.093], [-14.774, -4.518, 14.011], [-3.599, -0.16, 14.037], [-9.301, -0.083, 14.009], [-6.561, -2.162, 14.04], [-12.111, -2.142, 13.988], [-11.956, -6.557, 13.978], [-6.37, 2.241, 14.118], [-8.257, -2.962, 14.557], [-13.687, -3.034, 14.717], [-2.565, 1.411, 14.535], [-7.984, 1.271, 14.639], [-11.032, -3.654, 14.72], [-10.823, -7.976, 14.593], [-5.162, 0.775, 14.611], [-5.564, -3.738, 14.581], [-9.618, 2.108, 16.535], [-7.128, 1.158, 16.475], [-10.01, 4.797, 16.465], [-11.687, 0.294, 16.485], [-9.182, -0.597, 16.48], [-12.14, 2.976, 16.465], [-13.866, -1.451, 16.262], [-11.317, -2.34, 16.436], [-14.219, 1.198, 16.464], [-16.221, -3.267, 16.553], [-13.691, -4.225, 16.41], [-16.564, -0.654, 16.232], [-18.402, -5.061, 16.414], [-15.784, -5.903, 16.39], [-18.744, -2.398, 16.41], [-11.162, 1.776, 18.583], [-8.605, 0.868, 18.602], [-11.534, 4.44, 18.587], [-13.356, -0.042, 18.547], [-10.778, -0.914, 18.56], [-13.696, 2.659, 18.609], [-15.51, -1.751, 18.526], [-12.952, -2.673, 18.542], [-15.896, 0.863, 18.586], [-17.773, -3.582, 18.551], [-15.165, -4.464, 18.55], [-18.078, -0.887, 18.539], [-8.964, 3.562, 18.566], [-17.363, -6.234, 18.565], [-20.297, -2.658, 18.56], [-9.583, 2.082, 20.701], [-7.027, 1.192, 20.701], [-9.948, 4.754, 20.701], [-11.774, 0.301, 20.701], [-9.218, -0.59, 20.701], [-12.14, 2.973, 20.701], [-13.966, -1.48, 20.701], [-11.409, -2.371, 20.701], [-14.331, 1.192, 20.701], [-16.157, -3.262, 20.701], [-13.6, -4.152, 20.701], [-16.522, -0.59, 20.701], [-18.348, -5.043, 20.701], [-15.792, -5.933, 20.701], [-18.713, -2.371, 20.701], [-11.166, 1.785, 22.857], [-8.609, 0.895, 22.857], [-11.531, 4.457, 22.857], [-13.357, 0.004, 22.857], [-10.8, -0.886, 22.857], [-13.722, 2.676, 22.857], [-15.548, -1.777, 22.857], [-12.992, -2.668, 22.857], [-15.913, 0.895, 22.857], [-17.739, -3.558, 22.857], [-15.183, -4.449, 22.857], [-18.104, -0.886, 22.857], [-8.974, 3.567, 22.857], [-17.374, -6.23, 22.857], [-20.296, -2.668, 22.857]]}, "run_times": ["search of a film's placings with PET-MAD (156 atoms): 181 s on 16 vCPUs (AMD EPYC).", "r²SCAN+rVV10 relaxation of a slab, 5 runs (60 to 156 atoms): 37 to 873 s each on 16 vCPUs (AMD EPYC)."]}